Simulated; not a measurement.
{"formula": "Cs2InTiCl6", "space_group": "Immm", "property": "relaxed structure and formation energy", "method": {"name": "r²SCAN+U+rVV10 (U = 1.4 eV on Ti)", "program": "dft", "known_error": "On oxides and halides with a U in our tests, it missed measured formation enthalpies by 0.03 eV per atom and volumes by 2% on average. Its competing phases and elements may have used any of our builds. Put on one zero, their energies agreed within 0.13 meV per atom in nine of ten, but about one magnetic run in fifty ended in another state."}, "notes": ["A learned potential took the relaxation's first steps, and DFT finished it. No distortion of lower symmetry was looked for, except any that an order of spins or orbitals brings, so the crystal may be unstable against one.", "The hull is built from a list of measured and predicted phases of these elements, in the same method. Most of those were relaxed by a learned potential and then loosely by DFT, which in a few left the potential's cell as it was.", "The energies of the metals with a U, and of O₂, F₂ and Cl₂, each have a shift that is fitted to measured formation enthalpies.", "A label such as Cl1 counts that element's sites, in the structure's order.", "The formation energy is relative to bcc Cs, fcc In, Ti's fitted energy and Cl₂'s fitted energy.", "Our list of phases has no other structure of this formula, so none was compared.", "Its gap is called direct or indirect in the zone of the magnetic cell, which is twice as large as the crystal's primitive cell and folds its bands.", "In our tests on five chlorides and bromides, the gap in r²SCAN with a U was up to 1.5 eV too narrow.", "r²SCAN+U+rVV10 can choose the wrong magnetic order, or give one to a crystal that really has none.", "A U can give moments to a compound with one d electron that really has none, as it does the metal SrVO₃, and VO₂, whose ions really pair.", "With a U, an order of the d orbitals can distort a crystal far more than it really does."], "caution": "Some of these results are doubtful; see the notes after them.", "values": {"formation_energy_eV_per_atom": -1.917, "energy_above_hull_meV_per_atom": 35, "band_gap_eV": 1.7, "gap_is_direct": false, "least_direct_gap_eV": 1.73, "density_g_per_cm3": 3.41, "volume_Å3_per_atom": 31.25, "magnetic_order": "antiferromagnetic", "kind_of_order_is_decided_in_this_method": true, "net_moment_μB_per_formula_unit": 0.0, "dimensions_of_bonding": 3, "is_polar": false, "nearest_neighbours_Å": {"Ti–Cl": 2.43, "In–Cl": 2.95, "Cs–Cl": 3.8}, "neighbours": {"Cs": "12 Cl (2 at 3.80, 8 at 3.82 and 2 at 3.83 Å) [CsCl₁₂ cuboctahedron]", "In": "6 Cl at 2.95 Å [InCl₆ octahedron]", "Ti": "6 Cl (4 at 2.43 and 2 at 2.45 Å) [TiCl₆ octahedron]", "Cl1": "1 Ti at 2.45 Å, 1 In at 2.95 Å (Ti–Cl–In 180°) and 4 Cs (2 at 3.80 and 2 at 3.83 Å)", "Cl2": "1 Ti at 2.43 Å, 1 In at 2.95 Å (Ti–Cl–In 179°) and 4 Cs at 3.82 Å"}, "lowest_mixture_of_other_formulas": [{"formula": "Cs3Ti2Cl9", "space_group": "Cmc2_1", "share_of_atoms": 0.7, "formation_energy_eV_per_atom": -2.166, "structure_is_from": "the Materials Project"}, {"formula": "Cs3In2Cl9", "space_group": "R-3c", "share_of_atoms": 0.233, "formation_energy_eV_per_atom": -1.87, "structure_is_from": "the Materials Project"}, {"formula": "In", "share_of_atoms": 0.067}], "energy_above_that_mixture_meV_per_atom": 35}, "structure": {"cell": {"a": 7.579, "b": 7.636, "c": 10.8}, "sites": [["Cs", "4i", 0, 0, 0.2507], ["In", "2b", 0, 0.5, 0.5], ["Ti", "2d", 0.5, 0, 0.5], ["Cl", "4j", 0.5, 0, 0.273], ["Cl", "8n", 0.2245, 0.2733, 0]], "relaxed_in": "r²SCAN+U+rVV10 (U = 1.4 eV on Ti)", "before_relaxation": {"source": "a calculated one from the Alexandria database", "space_group": "Fm-3m", "cell": {"a": 10.987}, "sites": [["Cs", "8c", 0.25, 0.25, 0.25], ["In", "4a", 0, 0, 0], ["Ti", "4b", 0.5, 0.5, 0.5], ["Cl", "24e", 0.2776, 0, 0]]}}, "notes_on_the_results": {"notes": ["The crystal's structure is within 0.1 Å of space group Fm-3m.", "The crystal's relaxation began in space group Fm-3m with 10 atoms in the primitive cell, and didn't keep that symmetry.", "Through its 6 Cl, In shares corners with 6 Ti. Through its 6 Cl, Ti shares corners with 6 In. That count leaves out Cs.", "The spins lie 7.6 Å or more apart and hardly couple, so they would be paramagnetic at all but the lowest temperatures.", "Occupations of the d shells' natural orbitals, out of 1 for each spin, with U = 1.4 eV on Ti: Ti, majority 0.99, 0.28, 0.25, 0.10 × 2 and minority 0.24, 0.23, 0.08 × 2, 0.06.", "The electrons with a U may settle in several states, and this is the lowest that a search found in this cell. The orbitals with a U have less symmetry than the starting structure, and the atoms were free to follow."]}, "run_times": {"relaxation_and_ground_state": ["The learned potential PET-MAD, first guess at the structure, which DFT may not use (10 atoms): 9 s on 4 vCPUs (Intel Xeon).", "r²SCAN+U+rVV10 single point (10 atoms, 3×3×3 k-mesh, spin-polarised): 34 s on 4 vCPUs (Intel Xeon).", "r²SCAN+U+rVV10 search for the lowest filling of the orbitals, 3 runs (spin-polarised, light settings): from 34 s (20 atoms, 4 k-points) to 5.8 min (10 atoms, 2×2×2 k-mesh) on 4 vCPUs (Intel Xeon), summing to 9.7 min.", "r²SCAN+U+rVV10 single point, 10 runs (10 atoms): from 9 s (3×3×3 k-mesh, light settings) to 25 s (3×3×3 k-mesh, spin-polarised) on 4 vCPUs (Intel Xeon), summing to 2.5 min.", "r²SCAN+U+rVV10 single point, 5 runs (20 atoms, spin-polarised, light settings): from 9 s to 16 s (both of those: 24 k-points) on 16 vCPUs (Intel Xeon), summing to 58 s.", "r²SCAN+U+rVV10 relaxation (10 atoms, 3×3×3 k-mesh, spin-polarised, 5 steps): 22 s on 4 vCPUs (Intel Xeon).", "r²SCAN+U+rVV10 relaxation, 5 runs (spin-polarised): from 8 s (10 atoms, 3×3×3 k-mesh, 2 steps) to 93 s (10 atoms, 3×3×3 k-mesh, 14 steps) on 16 vCPUs (Intel Xeon), summing to 2.6 min.", "r²SCAN+U+rVV10 single point with band energies, 2 runs (20 atoms, 64 k-points, spin-polarised): 31 s (bands at 60 k-points) and 43 s (bands at 23 k-points) on 16 vCPUs.", "Together these used 2.2 vCPU-hours."]}}